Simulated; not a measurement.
{"formula": "Nb2O5", "space_group": "C2/c", "property": "point defect", "of": {"defect": "Ti on Nb's site"}, "method": {"name": "r²SCAN supercell at one k-point, searched from several starting structures in PBEsol, relaxed in VASP, given its energies by single points in our DFT code, corrected for its size, and set against HSE06's band edges, with VASP's changes of energy in a larger supercell of 168 atoms", "program": "VASP 6.6.1 for the supercells' structures, with our DFT code for their energies, our DFT code for the band edges and the permittivity, and pydefect 0.10.1 for the correction", "known_error": "Twenty-four acceptors' levels were 0.26 eV from measured ones on average, and mostly too deep; formation energies were 0.5 eV off for Schottky and Frenkel pairs, nearly all in halides, and a like calculation of neutral oxygen vacancies was 0.8 eV off; those tests had no larger supercell, with which 21 acceptors' error fell from 0.22 to 0.16 eV. All those tests but the oxygen vacancies' had VASP's energies for the supercells, and not our DFT code's. The cells weren't relaxed again in our DFT code, which would usually change the energies only slightly. A capture's relaxation and emission peak are more sensitive to that."}, "notes": ["Charges from +3 to −1 were calculated, in a supercell of 70 atoms whose images lie 9.7 Å apart. There, at one mean-value k-point, away from Γ, VASP relaxed 51 defect structures with PBEsol, and then, with r²SCAN, the best at each charge that the defect held. A relaxation stops, often at its first step in the second functional, once it is predicted to gain under 4 meV more in the first or 8 meV in the second, and that gain is counted. One that runs out of steps may have up to 50 meV left. The size correction (after Kumagai and Oba) uses a static permittivity of 17 to 58 by axis.", "Where Ti has a partly filled d or f shell, its levels are less sure, since r²SCAN misplaces such a shell.", "This Ti has no valence electron left to give once the defect's charge is −1, so at +3 the further holes are on the host's atoms, some of which may have formed a new bond. Only the nearest neighbours are listed, so longer bonds may be left out. In such a compound of Nb, HSE06's gap may be too wide as well as too narrow, and the levels' depths err with it. The edges' error also passes into the formation energies of charged states, and of those with a shallow or localised carrier.", "The remaining notes are on the crystal's structure and ground state.", "In a wide-gap oxide of Ti, V, Nb, Ta, Mo or W, the gap in r²SCAN is typically 0 to 15% below the measured edge of absorption, by our tests."], "caution": "Some of these results are doubtful; see the notes after them.", "structure": {"cell": {"a": 12.795, "b": 4.893, "c": 5.579, "beta": 104.56}, "sites": [["Nb", "8f", 0.1403, 0.2423, 0.251], ["O", "4e", 0, 0.1058, 0.25], ["O", "8f", 0.1099, 0.4453, 0.9733], ["O", "8f", 0.2055, 0.07, 0.6281]], "relaxed_in": "r²SCAN", "starting_structure": "a measured one from the Crystallography Open Database"}, "values": {"host_band_gap_eV": 4.07, "stable_charges": null, "transition_levels": [{"charges": "+3/+2", "above_valence_band_eV": 0.92, "below_conduction_band_eV": 3.15}, {"charges": "+2/+1", "above_valence_band_eV": null, "below_conduction_band_eV": null}, {"charges": "+1/-1", "above_valence_band_eV": null, "below_conduction_band_eV": null}], "formation_energy_with_fermi_level_at_valence_band_top_eV": {"+3": -1.33, "+2": -0.41, "+1": null, "0": 2.1, "-1": 2.96}, "formation_energy_with_fermi_level_in_mid_gap_eV": 0.92, "growth_for_these_energies": {"favours_the_defect": "most", "chemical_potentials_from_elements_at_0_K_eV": {"Ti": -7.78, "Nb": -7.36}, "in_equilibrium_with": ["O₂ gas at 1000 K and 1 bar", "solid TiO₂ from the Materials Project"]}, "unpaired_electrons": {"+3": 0, "+2": 1, "+1": 0, "-1": 0}, "capture_of_a_carrier": {"charge_before": 0, "captures": "electron", "zero_phonon_line_eV": 3.21, "relaxation_energy_eV": 1.01, "mean_phonon_energy_meV": 57, "huang_rhys_factor": 17.7, "classical_barrier_to_nonradiative_capture_eV": 1.2, "emission_peak_if_radiative_eV": 2.2, "emission_width_at_300_K_eV": 0.63}}, "ground_state": {"method": "r²SCAN", "program": "our DFT code", "energy_above_hull_meV_per_atom": 0, "magnetic_order": "none"}, "notes_on_the_results": {"notes": ["Aligned by the mean electrostatic potential, HSE06's valence-band top lies 0.70 eV below r²SCAN's, and its conduction-band bottom 0.35 eV above r²SCAN's, whose gap is 3.02 eV with the supercell's settings. Unless it is said below, a deep level stays put while those edges move, so its depth changes by that edge's shift.", "The formation energies and levels are from single points in our DFT code with r²SCAN, at the same k-point, on the structures that VASP relaxed: the perfect cell's and the defect's at charges of +3, +2, +1, 0 and −1. The elements' energies are our DFT code's too, as the chemical potentials are. The structures, the spins, the orbitals that decide which states count, the changes in the larger supercell and the relaxation that follows a capture are VASP's. So are r²SCAN's own gap and band edges above.", "With r²SCAN, VASP also relaxed the states that are stable or nearly so in a larger supercell, of 168 atoms whose images lie 12.8 Å apart, and corrected them likewise. That changed their energies by +0.13 eV at +3, +0.10 eV at +2, +0.03 eV at +1, 0.00 eV at 0 and +0.03 eV at −1. The results include those changes, while the structures, the relaxation that follows a capture and any other state's energy are the first cell's. Counting from the valence-band top, the first cell alone gave (+3/+2) at 0.95 eV; (+2/−1) at 1.15 eV. Not all of that is settled.", "At a charge of −1, it has 5 O at 1.77 to 2.08 Å, where Nb had 5 O at 1.80 to 2.13 Å. At a charge of +2, with one unpaired electron and 86% of the atoms' spin on two O, it has 6 O at 1.85 to 2.12 Å, where Nb had 5 O at 1.80 to 2.13 Å, and lies 0.5 Å off the site, and one O atom has moved 1.4 Å off its site. At a charge of +3, it has 5 O at 1.82 to 2.07 Å, where Nb had 5 O at 1.80 to 2.13 Å, and lies 0.5 Å off the site, and one O atom has moved 1.7 Å off its site.", "At a charge of +1 it or the atoms near it can rearrange, but the best such structure that was found misses being stable by 0.17 eV where it comes nearest: it has 5 O at 1.78 to 2.12 Å, where Nb had 5 O at 1.80 to 2.13 Å, and one O atom has moved 0.7 Å off its site.", "At a charge of 0 the defect can capture an electron from the conduction-band bottom, which frees 3.21 eV. The atoms then move, by 2.2 amu^½ Å in mass-weighted distance, and give 1.01 eV to phonons, so the emission peaks at 2.20 eV. Of that relaxation, 0.31 eV is the correction for the cell's size, mostly for the ions' polarisation beyond it. The motion and its forces are only those within the cell. By the forces that set off that motion, the phonons' mean energy is 57 meV, and so the Huang–Rhys factor is 18. That makes the band 0.56 eV wide at half its height in the cold, and 0.63 eV at 300 K. The two states' parabolas cross 1.2 eV up, which is the classical barrier to capture without light. Any error in HSE06's gap passes into these energies. This capture is at the level (0/−1), 0.86 eV above the valence-band top and 3.21 eV below the conduction-band bottom. That isn't among the levels above, since the state at a charge of 0 misses being stable by 0.27 eV where it comes nearest. In that state, with one unpaired electron and 58% of the atoms' spin on one O, it has 6 O at 1.78 to 2.16 Å, where Nb had 6 O at 1.80 to 2.22 Å. Stiff modes rule the phonons' mean energy, so the Huang–Rhys factor is a lower bound. In our tests in GaN, this method's emission peaks were 0.15 to 0.9 eV too low.", "The closed shell at a charge of +1 came out unstable beside a stable open one, from whose structure it wasn't started. So a lower form or spin of it may have been missed, and its energy and levels aren't settled.", "These numbers aren't settled, and are only for information. The charges that came out stable are +3, +2 and −1. With the Fermi level at the valence-band top, the formation energy came out at 0.88 eV at a charge of +1. Counted from the valence-band top, the runs put the level (+2/−1) at 1.12 eV.", "O₂ is taken as no richer than at 1000 K and 1 bar, and all else is at 0 K. With the Fermi level less than 0.44 eV above the valence-band top, or less than 1.11 eV below the conduction-band bottom, its energy is below zero, so it would form until it had pushed the Fermi level back."]}, "run_times": {"this_property": ["Our DFT code, r²SCAN single point, 7 runs: from 4 s (14 atoms, 60 k-points) to 63 s (70 atoms, 1 k-point, charged cell) on 4 vCPUs, summing to 3.7 min.", "Our DFT code, HSE06 single point with band energies (14 atoms, 36 k-points, bands at 7 k-points): 54 s on 16 vCPUs (AMD EPYC).", "Our DFT code, r²SCAN single point with band energies (14 atoms, 120 k-points, bands at 4 k-points): 5 s on 4 vCPUs (AMD EPYC).", "Our DFT code, r²SCAN DFPT Γ-point phonons, permittivity and Born charges with their ground state (14 atoms, 60 k-points, 60-point k-mesh for the density and further k-points of its own for the field's response): 16 s on 16 vCPUs (AMD EPYC).", "pydefect, finite-size charge corrections, 57 runs: 2 to 6 s each on 4 vCPUs, summing to 2.1 min.", "Its runs, timed or not, include those on the perfect crystal, and any on an element, but not those behind its hull of competing phases."]}}